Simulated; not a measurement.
{"title": "Infrared bands before and after a step. First ligand exchange, on α-cristobalite SiO₂(101) with 4.9 single silanols per nm²: SiMe₃(OMe) binds at O–H and loses Me as CH₄", "sort": "first ligand exchange", "process": "Steps of this sort occur in an inhibitor's adsorption for area-selective deposition. These molecules and this surface are one of many combinations that were calculated for comparison, and need not be a working process.", "equation": "O–H* + SiMe₃(OMe) → O–SiMe₂(OMe)* + CH₄", "notation": "A star marks what is bound to the surface. Me is methyl and OMe is methoxo.", "surface": "α-cristobalite SiO₂(101) with 4.9 single silanols per nm²", "molecules": ["SiMe₃(OMe), methoxytrimethylsilane", "CH₄, methane"], "series": [{"series": "on several surfaces: SiMe₃(OMe) binds at X–H and loses Me as CH₄", "what_changes": "the surface", "here": "α-cristobalite SiO₂(101) with 4.9 single silanols per nm²"}, {"series": "on α-cristobalite SiO₂(101) with 4.9 single silanols per nm²: a precursor of Si binds at O–H and loses Me as CH₄", "what_changes": "the rest of the precursor", "here": "SiMe₃(OMe)"}, {"series": "on α-cristobalite SiO₂(101) with 4.9 single silanols per nm²: SiMe₃(OMe) binds at O–H and loses L as HL", "what_changes": "which ligand L reacts", "here": "Me"}], "method": {"structures": "The slab was cut from the bulk crystal, with two sheets of tetrahedra. Its lowest layers are held at the bulk's places, and their cut bonds are capped with H. Its top was annealed with the learned potential PET-MAD-S 1.6, and r²SCAN+rVV10 then chose among several forms. The cell has r²SCAN+rVV10's own lattice constants. A learned potential (or in a few steps a rule) proposed the step's product, and r²SCAN+rVV10 in our DFT code relaxed it and the surface before the step. Lower forms may exist. The periodic cell is 12.86 by 12.86 Å at 99°, with about 10 Å of vacuum along z. For this record each method relaxed all but the 40 held atoms again, in that same cell, by our quasi-Newton optimiser on VASP's forces, to 0.015 eV/Å unless a doubt says otherwise.", "dft": "Plane-wave PAW DFT in VASP 6.6.1, with a cutoff of 520 eV, the Γ point alone, Gaussian smearing of 0.01 eV, a dipole correction, and no spin unless a note says so. A value is r²SCAN+rVV10's unless it names another method.", "vibrations": "Each method's force constants are from central differences of its forces, at ±0.03 Å, or ±0.015 Å for an H on C, N, O, F or another H. Only the atoms whose positions are listed move: the added and the reacting groups, some other groups whose bond to H the step stretches, shortens or turns, and some of the atoms that hold them. The others are held in place, and atoms that a translation of the slab relates share their constants.", "bands": "A band gathers nearby modes with one assignment, and gives their summed intensity and their mean wavenumber, weighted by the intensities of r²SCAN+rVV10's modes. Another method's modes, and those with every moving H replaced by D, are matched by overlap, and left out where that is poor. Modes under 300 cm⁻¹ aren't given, nor the slab's own, nor most that are dark because like groups move out of phase. A band's coupling is the kinetic energy that the held neighbours would have as free masses, as a share of its own. It's stated from 4%, where the band is less sure, and the band is left out from 8%, or from 30% for a ligand's own motion. Some that are given still lie among the slab's own phonons, and would mix with them.", "assignments": "Our code makes the assignments, by each bond's share of the potential energy and the bends' kinetic energies. Shares are rough for bends, and for bonds in a ring or a bridge, so a name with a share under half is unsure too. “On” lists a group's bonded neighbours, and a dash says nothing of a bond's order. Symmetric and antisymmetric compare a bridge's bonds to like atoms, and otherwise the like bonds of the atom that is named first. A skeletal bend changes the directions of the named atom's bonds to heavy atoms. Its share is scaled down above 1100 cm⁻¹, where such motion is mostly recoil. A group is called hydrogen-bonded if its H points towards a C, N, O or F within 2.2 Å, and weakly so within 2.6 Å. Those limits are 2.3 and 2.9 Å for a heavier chalcogen or halogen, and 1.8 and 2.05 Å for a hydride. A force constant is the Cartesian one between the bond's two atoms, along the bond, and not a valence one.", "intensities": "An intensity is the usual double-harmonic one, per mole of cells, for only the named directions of the field. The normal one is from the slope of the whole cell's dipole, so it includes the slab's screening, and is that for a field in the vacuum. That slope is found from the forces in fields of ±0.1 V/Å in PBEsol, and otherwise from the displacements. The in-plane one sums both directions, from PBEsol's Born charges by perturbation theory, with no dipole correction. These are rough on so few k-points, and what their sum misses zero by is taken off the slab's own heavy atoms. ", "anharmonicity": "“With anharmonicity” is an estimate for stretches of H, which takes each bond as a Morse oscillator whose exponent is from DFT's forces at ±0.06 Å, with one exponent for all of a carbon's H. It's rough for hydrogen-bonded groups."}, "known_errors": ["Against 27 measured bands of groups on oxides and nitrides, mostly as powders or films, r²SCAN+rVV10's wavenumbers (with anharmonicity for stretches of H, and otherwise harmonic) are a median 1.5% off, or 27 cm⁻¹, with 11 too high. 25 are within 6%, and the worst is 9% off. Of 24 differences of 20 cm⁻¹ or more between like bands, 19 have the right sign, and their median error is 60%. 2 more measured bands couldn't be matched with a calculated one. 1 hadn't finished, and couldn't turn the verdict. That missed our marks, which were a median of 2.5%, nine in ten within 6%, four signs in five, and differences to 50%.", "Intensities weren't checked on surfaces. In 21 measured bands of 8 small gases, r²SCAN+rVV10's are a median 18% off, and lie between 0.7 and 1.6 times the measured ones, which are themselves unsure by 10 to 20%.", "On 10 structures, letting one more shell of atoms move moved the bands above 1200 cm⁻¹ by a median of under 0.1% (at most 0.9%), and moved or split the lower ones by a median 0.7% (at most 7.4%). The former's intensities of over 10 km/mol changed by a median of under 1% (at most 87%).", "On 10 structures, a cutoff of 800 eV with finer grids (or on a metal a finer k-mesh and semicore shells) moved the bands above 1200 cm⁻¹ by a median 0.4% (at most 0.9%), and moved or split the lower ones by a median 0.2% (at most 2.1%). The former's intensities of over 10 km/mol changed by a median 3% (at most 25%).", "Wavenumbers are unscaled, and are for this one structure at rest, with its periodic images moving in phase. Overtones, Fermi resonances, line widths, temperature, other conformers and sites, and coupling to groups that are held are all left out."], "before_the_step": {"moving_atoms": "Si₄H₄O₄", "modes_given": "12 of 36", "bands": [{"assignment": "O–H stretch of weakly hydrogen-bonded OH on Si", "at": "O105 O107", "modes": 2, "harmonic_per_cm": {"r²SCAN+rVV10": 3773, "rev-vdW-DF2": 3623, "PBEsol": 3589}, "with_anharmonicity_per_cm": 3582, "harmonic_with_D_per_cm": 2748, "bond_Å": {"r²SCAN+rVV10": 0.964, "rev-vdW-DF2": 0.976, "PBEsol": 0.979}, "force_constant_eV_per_Å2": 48.9, "hydrogen_bond": "2.55 Å from H to O"}, {"assignment": "O–H stretch of weakly hydrogen-bonded OH on Si", "at": "O97 O98", "modes": 2, "harmonic_per_cm": {"r²SCAN+rVV10": 3696, "rev-vdW-DF2": 3539, "PBEsol": 3491}, "with_anharmonicity_per_cm": 3499, "harmonic_with_D_per_cm": 2692, "bond_Å": {"r²SCAN+rVV10": 0.968, "rev-vdW-DF2": 0.981, "PBEsol": 0.985}, "force_constant_eV_per_Å2": 47.1, "hydrogen_bond": "2.30 Å from H to O"}, {"assignment": "bend of OH on Si", "at": "O97 O98", "share_percent": 59, "mixed_with": "Si–O stretch of OH on Si (23%); motion of the slab's own bonds (18%)", "modes": 2, "harmonic_per_cm": {"r²SCAN+rVV10": 982, "rev-vdW-DF2": 977, "PBEsol": 991}, "normal_intensity_km_per_mol": {"r²SCAN+rVV10": 1.9, "rev-vdW-DF2": 16, "PBEsol": 17}, "in_plane_intensity_km_per_mol": {"PBEsol": 190}}, {"assignment": "Si–O stretch of OH on Si", "at": "O97 O98 O105 O107", "share_percent": 54, "mixed_with": "bend of OH on Si (27%); motion of the slab's own bonds (19%)", "modes": 6, "harmonic_per_cm": {"r²SCAN+rVV10": 916, "rev-vdW-DF2": 894, "PBEsol": 906}, "range_per_cm": [890, 956], "by_field_per_cm": {"normal": 921, "in_plane": 913}, "harmonic_with_D_per_cm": 879, "bond_Å": {"r²SCAN+rVV10": 1.63, "rev-vdW-DF2": 1.645, "PBEsol": 1.641}, "force_constant_eV_per_Å2": 26.3}], "strongest_left_out_for_their_coupling": ["torsion of OH on Si"], "positions_Å": "Si73 4.94 7.49 11.13; Si74 1.21 10.66 11.13; Si81 4.99 12.28 11.49; Si83 8.72 9.10 11.49; O97 5.18 8.17 12.60; O98 1.45 11.35 12.60; H101 6.09 8.13 12.93; H102 2.36 11.31 12.93; O105 4.64 11.54 12.91; O107 8.37 8.37 12.91; H109 5.03 10.68 13.07; H111 8.76 7.50 13.07"}, "after_the_step": {"moving_atoms": "Si₅C₃H₁₂O₅", "modes_given": "39 of 75", "bands": [{"assignment": "O–H stretch of OH on Si", "at": "O107", "modes": 1, "harmonic_per_cm": {"r²SCAN+rVV10": 3790, "rev-vdW-DF2": 3651, "PBEsol": 3622}, "with_anharmonicity_per_cm": 3600, "harmonic_with_D_per_cm": 2761, "bond_Å": {"r²SCAN+rVV10": 0.963, "rev-vdW-DF2": 0.974, "PBEsol": 0.977}, "force_constant_eV_per_Å2": 49.4}, {"assignment": "O–H stretch of hydrogen-bonded OH on Si", "at": "O97", "modes": 1, "harmonic_per_cm": {"r²SCAN+rVV10": 3559, "rev-vdW-DF2": 3425, "PBEsol": 3406}, "with_anharmonicity_per_cm": 3330, "harmonic_with_D_per_cm": 2595, "bond_Å": {"r²SCAN+rVV10": 0.973, "rev-vdW-DF2": 0.985, "PBEsol": 0.987}, "force_constant_eV_per_Å2": 43.8, "hydrogen_bond": "1.88 Å from H to O"}, {"assignment": "O–H stretch of hydrogen-bonded OH on Si", "at": "O98", "modes": 1, "harmonic_per_cm": {"r²SCAN+rVV10": 3427, "rev-vdW-DF2": 3286, "PBEsol": 3206}, "with_anharmonicity_per_cm": 3182, "harmonic_with_D_per_cm": 2498, "bond_Å": {"r²SCAN+rVV10": 0.98, "rev-vdW-DF2": 0.992, "PBEsol": 0.998}, "force_constant_eV_per_Å2": 40.8, "hydrogen_bond": "1.79 Å from H to O"}, {"assignment": "antisymmetric C–H stretch of CH₃ on Si", "at": "C114 C122", "modes": 4, "harmonic_per_cm": {"r²SCAN+rVV10": 3102, "rev-vdW-DF2": 3019, "PBEsol": 3044}, "range_per_cm": [3098, 3107], "with_anharmonicity_per_cm": 2976, "harmonic_with_D_per_cm": 2295, "normal_intensity_km_per_mol": {"r²SCAN+rVV10": 5.4, "rev-vdW-DF2": 4.7, "PBEsol": 3.6}, "in_plane_intensity_km_per_mol": {"PBEsol": 11}, "bond_Å": {"r²SCAN+rVV10": 1.094, "rev-vdW-DF2": 1.102, "PBEsol": 1.103}, "force_constant_eV_per_Å2": 30.2}, {"assignment": "antisymmetric C–H stretch of CH₃ on O", "at": "C126", "modes": 2, "harmonic_per_cm": {"r²SCAN+rVV10": 3095, "rev-vdW-DF2": 3009, "PBEsol": 3020}, "range_per_cm": [3087, 3109], "by_field_per_cm": {"normal": 3104, "in_plane": 3092}, "with_anharmonicity_per_cm": 2966, "harmonic_with_D_per_cm": 2300, "normal_intensity_km_per_mol": {"r²SCAN+rVV10": 6.2, "rev-vdW-DF2": 5.0, "PBEsol": 1.3}, "in_plane_intensity_km_per_mol": {"PBEsol": 21}, "bond_Å": {"r²SCAN+rVV10": 1.093, "rev-vdW-DF2": 1.101, "PBEsol": 1.103}, "force_constant_eV_per_Å2": 30.0}, {"assignment": "symmetric C–H stretch of CH₃ on Si", "at": "C114 C122", "modes": 2, "harmonic_per_cm": {"r²SCAN+rVV10": 3017, "rev-vdW-DF2": 2940, "PBEsol": 2953}, "with_anharmonicity_per_cm": 2891, "harmonic_with_D_per_cm": 2168, "normal_intensity_km_per_mol": {"r²SCAN+rVV10": 4.8, "rev-vdW-DF2": 4.8, "PBEsol": 3.4}, "in_plane_intensity_km_per_mol": {"PBEsol": 5.6}, "bond_Å": {"r²SCAN+rVV10": 1.094, "rev-vdW-DF2": 1.102, "PBEsol": 1.103}, "force_constant_eV_per_Å2": 30.1}, {"assignment": "symmetric C–H stretch of CH₃ on O", "at": "C126", "modes": 1, "harmonic_per_cm": {"r²SCAN+rVV10": 3006, "rev-vdW-DF2": 2929, "PBEsol": 2935}, "with_anharmonicity_per_cm": 2876, "harmonic_with_D_per_cm": 2152, "normal_intensity_km_per_mol": {"r²SCAN+rVV10": 19, "rev-vdW-DF2": 19, "PBEsol": 23}, "in_plane_intensity_km_per_mol": {"PBEsol": 9.6}, "bond_Å": {"r²SCAN+rVV10": 1.093, "rev-vdW-DF2": 1.102, "PBEsol": 1.104}, "force_constant_eV_per_Å2": 29.9}, {"assignment": "antisymmetric deformation of CH₃ on O", "at": "C126", "modes": 2, "harmonic_per_cm": {"r²SCAN+rVV10": 1490, "rev-vdW-DF2": 1446, "PBEsol": 1425}, "range_per_cm": [1488, 1492], "harmonic_with_D_per_cm": 1075, "normal_intensity_km_per_mol": {"r²SCAN+rVV10": 1.4, "rev-vdW-DF2": 1.2, "PBEsol": 1.2}, "in_plane_intensity_km_per_mol": {"PBEsol": 20}}, {"assignment": "umbrella of CH₃ on O", "at": "C126", "modes": 1, "harmonic_per_cm": {"r²SCAN+rVV10": 1471, "rev-vdW-DF2": 1430, "PBEsol": 1407}, "harmonic_with_D_per_cm": 1111, "normal_intensity_km_per_mol": {"r²SCAN+rVV10": 0.3, "rev-vdW-DF2": 0.2, "PBEsol": 0.6}, "in_plane_intensity_km_per_mol": {"PBEsol": 0.2}}, {"assignment": "antisymmetric deformation of CH₃ on Si", "at": "C114 C122", "modes": 4, "harmonic_per_cm": {"r²SCAN+rVV10": 1444, "rev-vdW-DF2": 1404, "PBEsol": 1379}, "range_per_cm": [1432, 1446], "harmonic_with_D_per_cm": 1041, "normal_intensity_km_per_mol": {"r²SCAN+rVV10": 6.4, "rev-vdW-DF2": 6.3, "PBEsol": 7.1}, "in_plane_intensity_km_per_mol": {"PBEsol": 8.2}}, {"assignment": "umbrella of CH₃ on Si", "at": "C114 C122", "modes": 2, "harmonic_per_cm": {"r²SCAN+rVV10": 1280, "rev-vdW-DF2": 1251, "PBEsol": 1223}, "range_per_cm": [1277, 1284], "harmonic_with_D_per_cm": 1018, "normal_intensity_km_per_mol": {"r²SCAN+rVV10": 44, "rev-vdW-DF2": 35, "PBEsol": 58}, "in_plane_intensity_km_per_mol": {"PBEsol": 68}}, {"assignment": "rock of CH₃ on O", "at": "C126", "modes": 2, "harmonic_per_cm": {"r²SCAN+rVV10": 1195, "rev-vdW-DF2": 1159, "PBEsol": 1147}, "range_per_cm": [1179, 1198], "harmonic_with_D_per_cm": 928}, {"assignment": "antisymmetric Si–O stretch of O on two Si", "at": "O105", "modes": 1, "harmonic_per_cm": {"r²SCAN+rVV10": 1189, "rev-vdW-DF2": 1150, "PBEsol": 1160}, "harmonic_with_D_per_cm": 1191, "bond_Å": {"r²SCAN+rVV10": 1.609, "rev-vdW-DF2": 1.621, "PBEsol": 1.618}, "force_constant_eV_per_Å2": 27.4}, {"assignment": "bend of OH on Si", "at": "O98", "modes": 1, "harmonic_per_cm": {"r²SCAN+rVV10": 1077, "rev-vdW-DF2": 1067, "PBEsol": 1077}, "harmonic_with_D_per_cm": 814}, {"assignment": "O–C stretch of CH₃ on O", "at": "C126", "modes": 1, "harmonic_per_cm": {"r²SCAN+rVV10": 1060, "rev-vdW-DF2": 1026, "PBEsol": 1050}, "bond_Å": {"r²SCAN+rVV10": 1.436, "rev-vdW-DF2": 1.443, "PBEsol": 1.435}, "force_constant_eV_per_Å2": 19.5}, {"assignment": "Si–O stretch of OH on Si", "at": "O97 O107", "share_percent": 57, "mixed_with": "bend of OH on Si (22%); motion of the slab's own bonds (20%)", "modes": 2, "harmonic_per_cm": {"r²SCAN+rVV10": 981, "rev-vdW-DF2": 959, "PBEsol": 969}, "range_per_cm": [973, 1002], "by_field_per_cm": {"normal": 973, "in_plane": 983}, "harmonic_with_D_per_cm": 949, "bond_Å": {"r²SCAN+rVV10": 1.618, "rev-vdW-DF2": 1.63, "PBEsol": 1.625}, "force_constant_eV_per_Å2": 28.3}, {"assignment": "Si–O stretch of OH on Si", "at": "O97 O98", "share_percent": 69, "mixed_with": "motion of the slab's own bonds (15%)", "modes": 2, "harmonic_per_cm": {"r²SCAN+rVV10": 934, "rev-vdW-DF2": 905, "PBEsol": 917}, "range_per_cm": [919, 936], "harmonic_with_D_per_cm": 903, "bond_Å": {"r²SCAN+rVV10": 1.624, "rev-vdW-DF2": 1.637, "PBEsol": 1.631}, "force_constant_eV_per_Å2": 26.9}, {"assignment": "bend of OH on Si", "at": "O107", "share_percent": 57, "mixed_with": "Si–O stretch of OH on Si (20%)", "modes": 1, "harmonic_per_cm": {"r²SCAN+rVV10": 887, "rev-vdW-DF2": 870, "PBEsol": 879}}, {"assignment": "rock of CH₃ on Si", "at": "C114 C122", "share_percent": 64, "modes": 2, "harmonic_per_cm": {"r²SCAN+rVV10": 841, "rev-vdW-DF2": 822, "PBEsol": 811}, "range_per_cm": [840, 868], "by_field_per_cm": {"normal": 846, "in_plane": 841}}, {"assignment": "antisymmetric Si–C stretch of CH₃ on Si", "at": "C114 C122", "share_percent": 55, "mixed_with": "rock of CH₃ on Si (19%); skeletal bend at Si on two C and two O (19%)", "modes": 1, "harmonic_per_cm": {"r²SCAN+rVV10": 813, "rev-vdW-DF2": 796, "PBEsol": 796}, "harmonic_with_D_per_cm": 727, "bond_Å": {"r²SCAN+rVV10": 1.845, "rev-vdW-DF2": 1.856, "PBEsol": 1.85}, "force_constant_eV_per_Å2": 16.2}, {"assignment": "rock of CH₃ on Si", "at": "C114 C122", "share_percent": 47, "mixed_with": "symmetric Si–C stretch of CH₃ on Si (17%); Si–O stretch of O on C and Si (16%)", "modes": 2, "harmonic_per_cm": {"r²SCAN+rVV10": 731, "rev-vdW-DF2": 712, "PBEsol": 707}, "harmonic_with_D_per_cm": 596}, {"assignment": "rock of CH₃ on Si", "at": "C114 C122", "share_percent": 55, "mixed_with": "antisymmetric Si–C stretch of CH₃ on Si (30%)", "coupling_percent": 4, "modes": 1, "harmonic_per_cm": {"r²SCAN+rVV10": 692, "rev-vdW-DF2": 678, "PBEsol": 666}, "harmonic_with_D_per_cm": 551, "normal_intensity_km_per_mol": {"r²SCAN+rVV10": 0.0, "rev-vdW-DF2": 0.4, "PBEsol": 3.1}}, {"assignment": "torsion of OH on Si", "at": "O97", "share_percent": 72, "coupling_percent": 6, "modes": 1, "harmonic_per_cm": {"r²SCAN+rVV10": 629, "rev-vdW-DF2": 625, "PBEsol": 634}, "harmonic_with_D_per_cm": 456}, {"assignment": "symmetric Si–C stretch of CH₃ on Si", "at": "C114 C122", "share_percent": 46, "mixed_with": "Si–O stretch of O on C and Si (18%); motion of the slab's own bonds (15%)", "coupling_percent": 10, "modes": 1, "harmonic_per_cm": {"r²SCAN+rVV10": 598, "rev-vdW-DF2": 575, "PBEsol": 582}, "harmonic_with_D_per_cm": 558, "bond_Å": {"r²SCAN+rVV10": 1.845, "rev-vdW-DF2": 1.857, "PBEsol": 1.851}, "force_constant_eV_per_Å2": 16.2}], "strongest_left_out_for_their_coupling": ["torsion of OH on Si", "skeletal bend at Si on two C and two O"]}, "difference_spectrum": {"about": "r²SCAN+rVV10's harmonic spectrum of the moving groups alone, after the step less before, for a field along the normal, with Gaussian lines 20 cm⁻¹ wide at half height. These are its largest peaks above 1130 cm⁻¹ that come from the bands given, each as the km/mol of one line of the same height. A band that only shifts makes a loss beside a gain, though one of the two can be too low or too weak to be listed. Gases aren't included. Nor are any groups that were held, whose intensities can change by as much or more, as an adsorbate screens or turns them.", "peaks": [{"per_cm": 3794, "mostly": "O–H stretch of OH on Si"}, {"per_cm": 3772, "mostly": "O–H stretch of weakly hydrogen-bonded OH on Si"}, {"per_cm": 3696, "mostly": "O–H stretch of weakly hydrogen-bonded OH on Si"}, {"per_cm": 3559, "mostly": "O–H stretch of hydrogen-bonded OH on Si"}, {"per_cm": 3427, "mostly": "O–H stretch of hydrogen-bonded OH on Si"}, {"per_cm": 3104, "gain": 9.1, "mostly": "antisymmetric C–H stretch of CH₃ on Si"}, {"per_cm": 3007, "mostly": "symmetric C–H stretch of CH₃ on O"}, {"per_cm": 1490, "gain": 1.4, "mostly": "antisymmetric deformation of CH₃ on O"}, {"per_cm": 1444, "gain": 6.0, "mostly": "antisymmetric deformation of CH₃ on Si"}, {"per_cm": 1282, "gain": 41, "mostly": "umbrella of CH₃ on Si"}, {"per_cm": 1189, "mostly": "antisymmetric Si–O stretch of O on two Si"}], "held_groups": "By PBEsol's forces in fields of ±0.1 V/Å, and with each bond as a local mode, the held bonds' stretches' summed normal intensity goes from 24 to 24 km/mol for 4 O–H."}, "run_times": ["r²SCAN+rVV10 relaxation in VASP, after a rough warm-up in PBEsol, 2 runs (112 to 125 atoms): 509 to 907 s each on 32 vCPUs (AMD EPYC).", "r²SCAN+rVV10 force constants and dipole derivatives by finite differences in VASP, after a rough warm-up in PBEsol, 13 runs (112 to 125 atoms): 1,060 to 6,040 s each on 32 vCPUs (AMD EPYC, Intel Xeon).", "rev-vdW-DF2 relaxation in VASP, after a rough warm-up in PBEsol, 2 runs (112 to 125 atoms): 1,349 to 1,527 s each on 16 vCPUs (AMD EPYC).", "rev-vdW-DF2 force constants and dipole derivatives by finite differences in VASP, after a rough warm-up in PBEsol, 10 runs (112 to 125 atoms): 891 to 7,928 s each on 16 vCPUs (AMD EPYC, Intel Xeon).", "PBEsol relaxation in VASP, after a rough warm-up in PBEsol, 2 runs (112 to 125 atoms): 649 to 1,334 s each on 16 vCPUs (AMD EPYC).", "PBEsol force constants and dipole derivatives by finite differences in VASP, after a rough warm-up in PBEsol, 10 runs (112 to 125 atoms): 567 to 3,114 s each on 16 vCPUs (AMD EPYC).", "PBEsol Born charges by perturbation theory in VASP, after a rough warm-up in PBEsol, 2 runs (112 to 125 atoms): 2,656 to 5,008 s each on 16 vCPUs (AMD EPYC, Intel Xeon).", "PBEsol forces in two fields along the normal in VASP, after a rough warm-up in PBEsol, 2 runs (112 to 125 atoms): 276 to 332 s each on 16 vCPUs (AMD EPYC, Intel Xeon)."]}